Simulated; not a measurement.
{"film": "amorphous In–Ga–Zn oxide (In:Ga:Zn = 5:1:3)", "atoms_in_a_cell": {"In": 40, "Ga": 8, "Zn": 24, "O": 96}, "method": "Plane-wave PAW calculations in our DFT code, on periodic amorphous cells of about 72 metal atoms, which a learned potential quenched and r²SCAN relaxed. The other methods are single points there, and the nuclei are at rest. DD-PBE0 has 1/ε∞ of exact exchange, and HISS is a double range-separated hybrid. DD-RSH-CAM has Thomas and Fermi's range here, counting the d shells, which isn't fitted to ε(q) as the published method's is. In the gaps that share is 0.255 and that range 1.28 Å⁻¹, while for ε∞ DD-PBE0's share is 1.11 over r²SCAN's ε∞ of the cell. The structures are from the one k-point (¼, ¼, ¼), and the levels and masses from a 2×2×2 mesh that includes Γ. Permittivities are by perturbation theory, with the field on a shifted 2×2×2 mesh. The middle of the smooth cutoff is at 540 eV, or 510 in the hybrids and 570 in TASK, and the ageing's trials were at 330.", "film's_making": "The film is modelled by 6 cubic, periodic and stoichiometric cells of 168 atoms, with no surface and no hydrogen of their own. A learned potential cooled each from a melt, at 10 K/ps from 1,900 to 700 K, at no pressure. 2 more of this film's cells were dropped for beginning to crystallise. r²SCAN relaxed the cells to zero pressure, though a cube keeps a shear stress of about 1 GPa, and aged them: it put a vacancy (neutral, and +2) or a proton at each O, or a hydride beside each metal atom, relaxed, undid that and relaxed again, and kept any form that was over 0.04 eV lower with no O–O or metal–metal bond. A wider search can still find lower ones. A sputtered or ALD film isn't made so, and its structure may differ.", "definitions": "The gap is from the highest filled level to the lowest empty one. The former is a localised tail state, so it isn't a Tauc gap. An edge's zero is the electrostatic potential within 0.5 Å of the O nuclei, less the free atom's, as a mean. It depends on the PAW datasets, so only changes between films in one method mean anything. Those aren't band offsets, since the zero moves with O's neighbours, as a core level does. The mass is the mean of three at the conduction band's minimum, with no carriers. The ions' part is harmonic and at fixed strain, and one soft mode can raise it greatly, so a film's is its cells' median. A metal atom is bonded to each O within 2.65 Å for In, 2.4 for Ga and 2.5 for Zn. The number of atoms that a state is spread over is the inverse of the sum of their shares' squares. Bragg strength is the mean of the three largest |⟨exp(ik·r)⟩|², and crystal-like atoms are counted by Steinhardt's q₆, each for the more ordered of the cations and the anions. A cell that passed 0.35 or 25% was dropped.", "known_errors": "In one cell of InGaZnO₄, Γ alone gave gaps within 0.05 eV (1.1%) of this mesh's in r²SCAN, TASK, HSE06, PBE0, DD-RSH-CAM and G₀W₀, and finer meshes raised r²SCAN's ε∞ by 0.4%. G₀W₀'s gap there, at Γ, was 21% wider from HSE06 than from r²SCAN. Before any ageing, eight cells of InGaZnO₄ that were three times as large had mean gaps at Γ 11 ± 4% narrower in r²SCAN and 7 ± 2% in HSE06 than eight of this size (with standard errors). So the gap isn't converged in size, probably since a larger cell holds a deeper tail state. In r²SCAN those cells were 1.3 ± 0.8% denser, and their mean bonds 0.1 to 0.2% longer. For ten cells drawn at random across the films, r²SCAN in VASP (at 600 eV, with its own PAW datasets) gave gaps at Γ 1.2 to 2.7% narrower than our DFT code's, and pressures of 0.8 to 1.1 GPa, which our DFT code's stiffnesses turn into 0.8 to 1.2% more volume. With harder datasets, at 750 eV and Γ alone, one of them had −0.6 GPa.", "lab_check": "Against measured films, r²SCAN's densities of InGaZnO₄, In₂O₃ and Ga₂O₃ were 2.3% off and the peaks of six bond lengths 0.9% (root mean squares), within our bars of 5 and 2%. Ten measured gaps, of eight compositions from In:Ga:Zn 1:0:1 to Ga₂O₃, were compared with the nearest of ours. On average HSE06's were 21% too narrow, which misses our bar of 15%, r²SCAN's 56%, TASK's 25% and those of G₀W₀ on r²SCAN 6%, while HISS's were 8% too wide, DD-PBE0's 9% and DD-RSH-CAM's 34%. A measured gap is an extrapolated onset, which leaves out the tail states that set these. HSE06's changes with composition were off by 18% of the measured changes (0.14 eV), within our bar of 50%. With no bar set, for InGaZnO₄ and Ga₂O₃ the root of DD-PBE0's ε∞ was 3 to 5% under the refractive index at 620 to 980 nm, and that ε∞ with the ions' part was 1 and 10% over the static permittivity. The masses and edges weren't checked.", "cell": 6, "structure_in_r²SCAN": {"cube's_side_Å": 12.8931, "positions_Å": ["In 8.830 11.287 2.242", "In 7.170 6.418 7.312", "In 2.085 6.346 9.671", "In 0.496 12.393 4.416", "In 11.085 1.830 2.454", "In 8.473 11.681 11.365", "In 8.303 9.318 5.819", "In 0.129 5.200 6.522", "In 10.023 4.054 8.567", "In 0.113 3.231 9.937", "In 12.028 2.024 6.688", "In 12.050 5.739 3.297", "In 5.423 5.177 9.815", "In 2.418 10.081 10.110", "In 6.196 9.840 3.377", "In 8.386 5.686 10.727", "In 10.248 11.856 5.101", "In 1.074 10.543 0.006", "In 0.885 3.105 3.680", "In 6.389 6.841 0.327", "In 6.621 4.973 3.283", "In 1.921 0.347 9.226", "In 7.066 2.068 9.807", "In 8.716 8.602 9.497", "In 9.400 4.196 5.124", "In 10.532 0.765 9.244", "In 5.934 3.579 6.082", "In 9.794 8.431 0.069", "In 3.353 2.362 1.352", "In 3.679 12.089 5.437", "In 9.877 2.475 12.074", "In 12.217 8.715 5.334", "In 1.732 9.524 7.268", "In 9.161 4.972 1.360", "In 9.099 7.601 3.137", "In 3.149 2.928 11.178", "In 0.567 0.875 12.763", "In 3.626 11.846 2.347", "In 6.062 3.579 12.620", "In 5.676 10.247 0.152", "Ga 0.251 7.768 11.592", "Ga 11.310 5.624 11.384", "Ga 8.671 1.376 4.291", "Ga 5.434 7.213 4.979", "Ga 5.242 9.663 7.265", "Ga 5.007 1.080 7.866", "Ga 3.558 5.220 6.907", "Ga 4.180 7.832 2.369", "Zn 5.604 1.574 3.103", "Zn 11.646 7.264 8.864", "Zn 7.945 1.383 1.256", "Zn 11.805 9.528 2.574", "Zn 10.914 10.115 7.962", "Zn 8.092 11.627 7.978", "Zn 2.742 9.379 4.277", "Zn 3.643 7.976 12.068", "Zn 0.227 4.122 0.681", "Zn 3.319 12.376 12.224", "Zn 5.750 0.543 12.637", "Zn 11.575 10.514 10.700", "Zn 12.692 12.023 7.654", "Zn 0.875 7.593 1.820", "Zn 6.750 12.162 5.257", "Zn 10.736 12.440 12.776", "Zn 5.527 8.155 9.985", "Zn 2.399 2.068 6.438", "Zn 8.227 1.630 7.066", "Zn 2.062 6.807 4.564", "Zn 10.170 6.770 6.387", "Zn 5.366 11.541 9.954", "Zn 2.717 5.599 0.512", "Zn 3.727 4.334 4.215", "O 1.423 2.577 0.576", "O 5.234 0.328 6.212", "O 6.415 11.799 11.646", "O 3.863 4.056 0.046", "O 8.675 7.975 7.447", "O 6.753 10.660 6.748", "O 0.898 5.309 4.529", "O 10.228 2.407 4.329", "O 3.792 0.985 2.862", "O 0.017 6.590 10.122", "O 12.165 3.754 2.446", "O 7.206 10.159 1.560", "O 2.449 7.841 2.937", "O 1.949 0.271 5.784", "O 12.542 11.954 12.167", "O 5.219 5.112 7.747", "O 11.912 12.889 5.994", "O 9.032 5.240 6.989", "O 4.258 6.892 0.726", "O 8.804 12.563 0.596", "O 8.644 5.311 3.496", "O 3.627 10.329 6.610", "O 6.973 4.818 1.230", "O 10.858 2.689 10.158", "O 5.004 9.810 9.132", "O 1.451 11.312 8.530", "O 10.554 6.395 2.027", "O 0.405 9.547 11.066", "O 12.034 7.119 6.975", "O 1.922 7.035 11.928", "O 8.431 0.539 8.744", "O 6.499 5.440 11.647", "O 10.347 5.837 9.738", "O 5.714 7.941 6.748", "O 5.207 11.628 3.983", "O 1.964 5.717 7.580", "O 2.662 3.674 2.861", "O 9.829 0.387 11.188", "O 7.831 2.827 5.408", "O 9.360 2.790 1.333", "O 2.281 11.211 3.850", "O 7.313 8.182 4.296", "O 5.716 0.419 9.400", "O 4.588 8.760 4.316", "O 10.069 8.215 4.995", "O 2.035 4.214 10.033", "O 0.109 9.176 1.102", "O 5.997 1.962 1.077", "O 8.066 10.558 9.611", "O 12.424 4.232 11.773", "O 9.576 10.762 6.776", "O 10.070 10.395 12.042", "O 12.181 4.000 8.050", "O 8.244 7.258 1.156", "O 10.806 8.912 9.424", "O 12.577 10.065 6.906", "O 5.402 6.622 3.104", "O 8.481 0.192 5.728", "O 7.668 2.224 11.837", "O 5.469 3.395 3.940", "O 11.313 11.715 9.108", "O 9.950 9.398 2.023", "O 8.070 3.974 9.478", "O 0.106 1.162 3.237", "O 6.374 2.372 7.718", "O 10.001 12.866 3.238", "O 6.520 5.594 5.446", "O 1.963 12.282 0.795", "O 10.107 2.228 7.438", "O 4.114 6.736 10.233", "O 3.020 9.872 12.122", "O 5.700 8.487 11.942", "O 11.184 5.236 5.209", "O 2.194 8.422 8.931", "O 7.378 0.887 3.120", "O 3.710 3.511 6.090", "O 8.649 7.701 11.350", "O 11.490 7.268 12.276", "O 12.850 1.139 8.460", "O 12.496 7.822 3.462", "O 11.962 10.729 4.150", "O 3.892 1.362 12.324", "O 9.704 4.767 12.191", "O 3.302 11.998 10.359", "O 3.231 1.524 8.143", "O 0.728 2.968 5.807", "O 1.332 1.602 10.826", "O 5.225 3.229 10.535", "O 8.130 10.839 4.220", "O 1.503 8.472 5.504", "O 6.950 6.856 9.358", "O 4.528 9.595 1.851", "O 11.460 1.387 0.399", "O 4.744 12.016 0.661", "O 1.010 5.747 1.411", "O 3.779 6.090 5.251"], "greatest_shear_stress_from_being_held_cubic_GPa": 2.3}, "network_in_r²SCAN": {"percent_of_atoms_by_their_number_of_bonds": {"In": {"5": 50, "6": 50}, "Ga": {"4": 50, "5": 38, "6": 12}, "Zn": {"4": 67, "5": 33}, "O": {"3": 27, "4": 70, "5": 3}}, "bonds'_quartiles_Å": {"In–O": [2.114, 2.163, 2.225], "Ga–O": [1.859, 1.883, 1.933], "Zn–O": [1.965, 2.0, 2.05]}, "percent_of_linked_polyhedra_that_share": {"a corner": 74, "an edge": 26, "a face": 0}, "radius_of_a_cell's_widest_void_to_the_nuclei_Å": 2.5, "Bragg_strength": 0.16, "percent_of_crystal-like_atoms": 1, "mean_Bader_charges_e": {"In": 1.93, "Ga": 1.93, "Zn": 1.3, "O": -1.29}}, "edge_states_in_HSE06": {"highest_filled": {"atoms_that_it_is_spread_over": 5, "percent_on": {"In": 2, "Ga": 0, "Zn": 10, "O": 88}}, "lowest_empty": {"atoms_that_it_is_spread_over": 154, "percent_on": {"In": 33, "Ga": 3, "Zn": 13, "O": 50}}}, "warnings_on_these_values": ["permittivities: soft_polar_mode"], "values": {"gap, in eV": {"r²SCAN": 1.07, "TASK": 1.95, "HSE06": 2.14, "HISS": 3.07, "DD-PBE0": 2.88, "DD-RSH-CAM": 3.66, "G₀W₀ on r²SCAN": 2.39}, "valence edge against a reference at the O atoms, in eV": {"r²SCAN": -10.24, "TASK": -10.74, "HSE06": -11.05, "HISS": -12.09, "DD-PBE0": -11.5, "DD-RSH-CAM": -12.31}, "conduction edge against a reference at the O atoms, in eV": {"r²SCAN": -9.16, "TASK": -8.78, "HSE06": -8.91, "HISS": -9.02, "DD-PBE0": -8.62, "DD-RSH-CAM": -8.65}, "electron's effective mass, in m₀": {"r²SCAN": 0.201, "TASK": 0.253, "HSE06": 0.228}, "optical permittivity ε∞": {"r²SCAN": 4.43, "DD-PBE0": 3.99}, "ions' part of the static permittivity": {"r²SCAN": 10.3}, "density, in g/cm³": {"r²SCAN": 6.4}, "mean In–O bond, in Å": {"r²SCAN": 2.184}, "mean Ga–O bond, in Å": {"r²SCAN": 1.922}, "mean Zn–O bond, in Å": {"r²SCAN": 2.019}, "mean number of bonds of In": {"r²SCAN": 5.5}, "mean number of bonds of Ga": {"r²SCAN": 4.62}, "mean number of bonds of Zn": {"r²SCAN": 4.33}, "mean number of bonds of O": {"r²SCAN": 3.76}}, "ageing_in_r²SCAN": {"trials": 360, "of_which_lowered_the_cell": 0, "lower_forms_taken": 0, "each_cell's_fall_in_energy_eV": [0.0], "like_trials_afterwards_at_random_sites": 24, "falls_of_over_0.04_eV_in_those": []}, "note_on_the_runs": "A run of the ageing, or of its test, holds dozens to hundreds of relaxations, of which only the longest gives the steps and atoms below. A figure in a warning there is one run's.", "run_times": ["anneals by molecular dynamics, and relaxations with a learned potential, and not DFT, 7 runs (168 atoms): 139 to 1,126 s each on one shared H100.", "r²SCAN relaxation of the atoms and the volume, in our DFT code (168 atoms): 14 s on one H200.", "r²SCAN relaxations that age the cell, in our DFT code, 2 runs (167 to 169 atoms): 94 to 1,216 s each on one H200.", "permittivities by perturbation theory, in r²SCAN and then DD-PBE0, in our DFT code (168 atoms): 184 s on one H200.", "single points in r²SCAN, TASK, HSE06, HISS, DD-PBE0, DD-RSH-CAM, with the search for lower states, in our DFT code (168 atoms): 208 s on one H200.", "G₀W₀ on r²SCAN, in our DFT code (168 atoms): 41 s on one H200.", "effective masses by perturbation theory, in r²SCAN, TASK and HSE06, in our DFT code (168 atoms): 27 s on one H200.", "r²SCAN relaxations that test the cell's ageing, in our DFT code (167 atoms): 94 s on one H200."]}